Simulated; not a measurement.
{"formula": "Ba6Ca6Mg(CO3)13", "space_group": "R3", "property": "Bader charges", "method": {"name": "r²SCAN, with Bader's analysis of the density", "program": "our DFT code", "known_error": "In our tests on over 100 crystals, our DFT code's and VASP's mean charges of an element differed by 0.01 e in the median, and by about 0.3 e at most, in perchlorates, where our DFT code's match a calculation with all the electrons."}, "notes": ["A Bader charge is not an oxidation state: in a salt it's usually smaller, and in an alloy it also counts how the atoms share the space.", "Our own script averages the atoms' charges, and gives any maximum of the density on a bond between two like atoms of a non-metal or metalloid to those atoms.", "The remaining notes are on the crystal's structure and ground state.", "The gap in r²SCAN is typically 20 to 30% too narrow, by our tests."], "structure": {"cell": {"a": 18.304, "c": 8.646}, "sites": [["Ba", "9b", 0.053, 0.1749, 0], ["Ba", "9b", 0.1812, 0.1267, 0.4033], ["Ca", "9b", -0.0004, 0.579, 0.3449], ["Ca", "9b", 0.0877, 0.3357, 0.393], ["Mg", "3a", 0, 0, 0.6819], ["C", "3a", 0, 0, 0.1645], ["C", "9b", 0.0284, 0.5955, 0.843], ["C", "9b", 0.0515, 0.1807, 0.5534], ["C", "9b", 0.1003, 0.3634, 0.8982], ["C", "9b", 0.1807, 0.1286, 0.8344], ["O", "9b", 0.0028, 0.5188, 0.8794], ["O", "9b", 0.0059, 0.8008, 0.8124], ["O", "9b", 0.0186, 0.7922, 0.1532], ["O", "9b", 0.0214, 0.309, 0.9205], ["O", "9b", 0.0333, 0.103, 0.5381], ["O", "9b", 0.0452, 0.687, 0.153], ["O", "9b", 0.0789, 0.0555, 0.1618], ["O", "9b", 0.0931, 0.5528, 0.1861], ["O", "9b", 0.1046, 0.0675, 0.8184], ["O", "9b", 0.1247, 0.4421, 0.9189], ["O", "9b", 0.1352, 0.4631, 0.2579], ["O", "9b", 0.1529, 0.3391, 0.8652], ["O", "9b", 0.208, 0.4285, 0.5495]], "relaxed_in": "r²SCAN", "starting_structure": "a calculated one from the Materials Project"}, "values": {"mean_charges_e": {"Ba": 1.68, "Ca": 1.67, "Mg": 1.79, "C": 2.35, "O": -1.35}, "mean_basin_volumes_Å3": {"Ba": 23.4, "Ca": 11.8, "Mg": 4.6, "C": 3.2, "O": 14.9}}, "ground_state": {"method": "r²SCAN", "program": "our DFT code", "energy_above_hull_meV_per_atom": 2, "magnetic_order": "none"}, "run_times": {"this_property": ["Our DFT code, r²SCAN single point with Bader charges (65 atoms, 54 k-points): 54 s on 16 vCPUs (AMD EPYC)."]}}